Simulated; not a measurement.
{"formula": "Au3VSe4", "space_group": "P-43m", "property": "electronic permittivity and Born charges", "method": {"name": "HSE06 perturbation theory, with the ions held, on the structure from r²SCAN+rVV10", "program": "dft", "known_error": "In our tests of HSE06 on 19 crystals without moments, the electronic permittivity was typically 2% from the measured one, and at worst 35% too low."}, "notes": ["The indices and the reflectance, at normal incidence, hold well below the gap and above the vibrations, and the polarisability is by Clausius and Mossotti's relation.", "Tensors have x along a and y in the plane of a and b, and a Born tensor is that of the atom at its site's listed position, with a row for each direction of the field.", "The structure's stability wasn't tested in HSE06.", "The values leave out spin–orbit coupling."], "caution": "Some of these results are doubtful; see the notes after them.", "structure": {"cell": {"a": 5.952}, "sites": [["Au", "3c", 0, 0.5, 0.5], ["V", "1b", 0.5, 0.5, 0.5], ["Se", "4e", 0.2642, 0.2642, 0.2642]], "relaxed_in": "r²SCAN+rVV10", "starting_structure": "a calculated one from the Alexandria database"}, "values": {"electronic_permittivity": 7.71, "refractive_index": 2.78, "principal_refractive_indices": [2.777, 2.777, 2.777], "birefringence": 0.0, "reflectance_below_the_gap": 0.221, "electronic_polarisability_Å3_per_formula_unit": 34.8, "electronic_permittivity_tensor": [[7.71, 0, 0], [0, 7.71, 0], [0, 0, 7.71]], "born_charges_e": [{"site": "Au", "mean": 0.32, "tensor": [[-0.06, 0, 0], [0, 0.52, 0], [0, 0, 0.52]]}, {"site": "V", "mean": 0.83}, {"site": "Se", "mean": -0.45, "tensor": [[-0.45, -0.75, -0.75], [-0.75, -0.45, -0.75], [-0.75, -0.75, -0.45]]}]}, "ground_state": {"method": "r²SCAN+rVV10", "program": "dft", "energy_above_hull_meV_per_atom": 159, "magnetic_order": "none"}, "notes_on_the_results": {"notes": ["The DFT code puts the error of ε∞ from its k-points at 0.16, or 2.1% of its mean, which is within the 5% that we allow.", "Where the gap without exact exchange is narrow or closed, as it is here, HSE06's electronic permittivity can be far off.", "The remaining notes are on the crystal's structure and ground state.", "At its size, the gap in r²SCAN+rVV10 is typically 20 to 40% too narrow, by our tests, and can be under half the real one."]}, "run_times": {"this_property": ["HSE06 single point (8 atoms, 54 k-points): 22 s on 16 vCPUs (Intel Xeon).", "HSE06 DFPT permittivity and Born charges with their ground state (8 atoms, 54 k-points, 288-point k-mesh for the field's response in a reduced basis, 2×2×2 k-mesh for the exact exchange in that response): 16 min on 32 vCPUs (Intel Xeon).", "Together these used 8.4 vCPU-hours."]}}